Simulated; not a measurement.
{"molecule": "SiCpMe3", "what": "The cross section and rate for the ionisation of (cyclopentadienyl)trimethylsilane by electrons, with its polarisability, in the gas", "formula": "C8H14Si", "ligands": {"Cp": "cyclopentadienyl", "Me": "methyl"}, "about": "Each species is calculated as one molecule in vacuum, in its lowest form found. Molecules are chosen to fill series, and some have never been made.", "series": ["The ions of MCpMe3, in the gas", "The ions of SiMe3X, in the gas", "The ions of SiCpX3, in the gas", "The ions of SiCpMeₙ, in the gas"], "method": {"structure": "The lowest form found of the neutral, a singlet, from starts that the learned potential OrbMol-v2 proposed. It was relaxed in ωB97X-D3(BJ), in PySCF.", "cross_section": "The binary-encounter-Bethe (BEB) model of Kim and Rudd (Phys. Rev. A 50, 3954), a formula with no fitted constant, on the binding and kinetic energies of Hartree–Fock orbitals from PySCF 2.15.1. Those are in def2-TZVP. The level with the largest share (100%) of the orbital that ωB97X-D3(BJ)'s ion lacks is moved to ωB97M-V's vertical ionisation energy, as is any that lies above that, and the others keep Hartree–Fock's energies, which are often too deep. The rates depend strongly on those levels, so they're rougher than the peak. It's the total over all the ions that a collision gives, but leaves out excitation followed by autoionisation. Orbitals of like energies are listed together. Atoms beyond Ne have that basis uncontracted, and SBKJC core potentials, after Huo and Kim (Chem. Phys. Lett. 319, 576). Ionisation from those cores is left out.", "on_G₀W₀'s_levels": "The same sum, on ωB97X-D3(BJ)'s orbitals in that basis, with their binding energies from PySCF's G₀W₀ (density-fitted, by analytic continuation), and with no level moved. Each estimates a band of the photoelectron spectrum, without spin–orbit coupling, though beyond about 20 eV a real band often breaks up into satellites. Levels that DFT puts deeper than 40 eV only keep DFT's energies, and are marked so. A level's make-up is Löwdin's, in the free atoms' orbitals.", "dipole_and_polarisability": "ωB97M-V without its VV10 term, in PySCF, with all electrons in x2c-TZVPPall and diffuse functions. The polarisability is the electronic part alone, from the dipole in small static fields."}, "checks_against_measurements": ["On 13 measured peak cross sections of main-group molecules (etchants, CO2 and halides of Si, Ga, Ge and Sn), BEB on Hartree–Fock's levels is off by a mean of 1.54 Å² (20.6%), and it misses the limits that were set beforehand (20% in values, 50% in their differences, and 85% of those with the right sign). Its mean signed error is -9.8%, and its largest is 3.71 Å². Its differences between related molecules are 38% off, and 10 of the 11 that are clearly not zero have the right sign. On those 13, BEB on G₀W₀'s levels is off by 22.7%, and misses the limits too. On 7 more (alcohols, oxides of nitrogen and C2H2), which are too few to judge, the two are off by 12.5% and 20.6%, or 16.1% and 19.5% with a rough value for SiMe4.", "The rates, and the cross sections away from the peak, aren't checked.", "On 240 measured photoelectron bands up to 20 eV, of 50 small closed-shell molecules with no metal (matched in order), G₀W₀ is off by a mean of 0.24 eV (1.6%) and at most 1.0 eV, which passes the limit of 3% that was set beforehand. On 58 measured first bands of closed shells, many with heavy atoms, G₀W₀ is off by a mean of 0.15 eV (1.3%) and at most 0.5 eV, which passes the limit of 3% that was set beforehand. Radicals' aren't checked.", "On 16 measured polarisabilities (of hydrides, halides, three metallocenes and OsO4), ωB97M-V is off by a mean of 0.31 Å³ (3.6%), which passes the limit of 6% that was set beforehand, as do its trends. It had no case like this one, so this counts as unchecked."], "vertical_ionisation_energy_eV": {"ωB97M-V": 8.12, "PBE0-D3(BJ)": 8.02, "r²SCAN-D4": 7.95, "B2GP-PLYP-D3(BJ)": 8.16, "CCSD(T)": 8.34}, "Hartree–Fock_orbitals_[binding_eV,kinetic_eV,electrons]": [[8.2, 29.3, 2, "moved to the ionisation energy"], [10.0, 28.9, 2], [11.7, 29.1, 4], [12.8, 30.0, 2], [13.7, 34.4, 2], [14.0, 35.2, 2], [14.3, 26.9, 2], [14.3, 30.0, 2], [14.7, 27.0, 4], [15.0, 30.9, 2], [15.3, 25.8, 4], [15.7, 23.1, 2], [17.1, 21.2, 2], [18.8, 25.6, 2], [19.7, 34.7, 2], [20.3, 35.1, 2], [25.0, 33.1, 4], [25.4, 37.3, 2], [26.1, 42.1, 2], [26.5, 29.8, 2], [31.2, 37.8, 2], [305.1, 435.9, 16]], "BEB_cross_section_Å²": {"10 eV": 0.443, "12 eV": 1.24, "15 eV": 3.15, "20 eV": 8.18, "30 eV": 15.6, "50 eV": 21.6, "70 eV": 22.8, "100 eV": 22.0, "200 eV": 17.2, "500 eV": 9.99, "1000 eV": 6.02}, "its_peak": {"eV": 72, "Å²": 22.8}, "BEB_rate_coefficient_for_Maxwellian_electrons_m³_per_s": {"kT = 2 eV": {"value": 7.2e-16, "with_the_methods'_highest_and_lowest_ionisation_energies": [6.6e-16, 7.7e-16]}, "kT = 3 eV": {"value": 5e-15, "with_the_methods'_highest_and_lowest_ionisation_energies": [4.8e-15, 5.2e-15]}, "kT = 5 eV": {"value": 3.1e-14, "with_the_methods'_highest_and_lowest_ionisation_energies": [3e-14, 3.1e-14]}, "kT = 10 eV": {"value": 1.6e-13, "with_the_methods'_highest_and_lowest_ionisation_energies": [1.6e-13, 1.6e-13]}}, "on_G₀W₀'s_levels": {"G₀W₀_levels_[binding_eV,kinetic_eV,electrons,make-up]": [[8.3, 31.3, 2, "99% C 2p"], [9.6, 30.5, 2, "83% C 2p"], [10.9, 29.9, 4, "70% C 2p"], [11.9, 31.6, 2, "80% C 2p"], [12.7, 35.6, 4, "76% C 2p, 20% H 1s"], [13.4, 29.1, 4, "63% C 2p, 34% H 1s"], [13.8, 30.7, 4, "64% C 2p, 32% H 1s"], [13.9, 27.4, 2, "65% C 2p, 30% H 1s"], [14.3, 24.8, 4, "60% C 2p, 32% H 1s"], [14.6, 23.1, 2, "63% C 2p, 25% H 1s"], [15.6, 21.9, 2, "63% C 2p"], [17.1, 26.0, 2, "60% C 2p, 28% H 1s"], [17.6, 35.5, 2, "50% C 2p, 24% C 2s"], [18.0, 35.6, 2, "46% C 2p, 26% C 2s"], [21.9, 38.5, 2, "53% C 2s, 21% C 2p"], [22.0, 34.1, 4, "52% C 2s, 37% H 1s"], [22.3, 42.4, 2, "56% C 2s, 28% C 2p"], [23.0, 29.4, 2, "48% C 2s, 26% H 1s"], [26.3, 38.3, 2, "66% C 2s, 21% C 2p"], [279.2, 435.4, 16, "99% C 1s", "DFT's"]], "BEB_cross_section_Å²": {"10 eV": 0.426, "12 eV": 1.41, "15 eV": 4.13, "20 eV": 10.0, "30 eV": 18.3, "50 eV": 24.6, "70 eV": 25.7, "100 eV": 24.6, "200 eV": 19.1, "500 eV": 11.0, "1000 eV": 6.6}, "its_peak": {"eV": 69, "Å²": 25.7}, "BEB_rate_coefficient_for_Maxwellian_electrons_m³_per_s": {"kT = 2 eV": 8.2e-16, "kT = 3 eV": 6e-15, "kT = 5 eV": 3.7e-14, "kT = 10 eV": 1.9e-13}, "agreement": "Its first level, at 8.29 eV, is 2% above ωB97M-V's vertical ionisation energy. Its peak is 13% above that on Hartree–Fock's levels, and its rate at kT = 3 eV is 19% above theirs."}, "in_ωB97M-V": {"dipole_moment_D": 0.96, "mean_polarisability_Å³": 17.7}, "atoms_in_ωB97X-D3(BJ)_Å": "Si 0.000 0.000 0.000; C 1.424 1.712 -2.796; C 2.466 0.739 -2.481; C 2.457 0.501 -1.143; C 1.337 1.262 -0.522; C 0.785 2.063 -1.650; H 1.201 2.088 -3.798; H 3.134 0.278 -3.211; H 3.119 -0.175 -0.598; H 1.584 1.823 0.395; H -0.039 2.773 -1.555; C -1.458 0.948 0.696; H -1.151 1.598 1.532; H -2.225 0.254 1.076; H -1.929 1.581 -0.072; C -0.534 -1.030 -1.462; H -1.292 -1.766 -1.148; H 0.317 -1.576 -1.895; H -0.972 -0.402 -2.252; C 0.719 -1.094 1.339; H -0.046 -1.787 1.726; H 1.556 -1.700 0.957; H 1.090 -0.497 2.188", "run_times": ["ωB97X-D3(BJ) relaxations of a neutral species, with its vibrations, and its single points in four functionals and with spin–orbit coupling, and its ions at that structure, its Hartree–Fock orbitals and its dipole in small fields, in PySCF (23 atoms): 1,030 s on 8 vCPUs (AMD EPYC).", "ωB97X-D3(BJ) single points of a neutral and its cation, with the neutral's Hartree–Fock orbitals and G0W0 levels, in PySCF (23 atoms): 192 s on 8 vCPUs (AMD EPYC)."]}